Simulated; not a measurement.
{"formula": "Ho(SeO3)Cl", "space_group": "Pnma", "property": "elastic stiffness", "method": {"name": "r²SCAN, from the stresses under strains of about 1% with the atoms relaxed, at 0 K", "program": "our DFT code", "known_error": "In our tests of r²SCAN on semiconductors and insulators without moments, the bulk modulus was typically 6% from the measured one (167 crystals), and the shear modulus 4%, mostly too high (57)."}, "notes": ["The constants are the independent ones, in Voigt's notation, with x along a and y in the plane of a and b.", "The first three moduli are a polycrystal's, as Hill's means of Reuss's and Voigt's bounds, and they give the sound speeds and the Debye temperature. The hydrostatic bulk modulus is a single crystal's, in the limit of zero pressure. The minimum conductivity is Cahill's estimate of what vibrations alone would carry in the same solid fully disordered, at high temperature, and isn't the crystal's.", "An elastically stable crystal can still have unstable vibrations.", "With 4f held in the core, any softening from those electrons' order or their response to a strain is left out. In our tests on 19 such crystals of trivalent lanthanides, eight of them elements, the bulk modulus was typically 4% from the measured one.", "The remaining notes are on the crystal's structure and ground state.", "Ho is calculated as trivalent, with its 4f electrons held in the core, so their moment and levels are left out. Its PAW file is pslibrary's, regenerated with an added f projector that was set by agreement with VASP.", "The gap in r²SCAN is usually too narrow, but the 4f levels that are left out, above all Pr's and Tb's, can really lie inside a wide gap, and make the real one narrower still."], "caution": "Some of these results are doubtful; see the notes after them.", "structure": {"cell": {"a": 7.267, "b": 6.902, "c": 8.751}, "sites": [["Ho", "4c", 0.1023, 0.25, 0.0386], ["Se", "4c", 0.211, 0.25, 0.6327], ["Cl", "4c", 0.4344, 0.25, 0.1851], ["O", "4c", 0.2502, 0.25, 0.821], ["O", "8d", 0.1402, 0.5725, 0.0692]], "relaxed_in": "r²SCAN", "starting_structure": "a measured one from the Crystallography Open Database"}, "values": {"bulk_modulus_GPa": 45.2, "shear_modulus_GPa": 23.1, "young_modulus_GPa": 59.3, "poisson_ratio": 0.28, "elastically_stable": true, "elastic_constants_GPa": {"C11": 39.0, "C12": 12.8, "C13": 39.9, "C22": 176, "C23": 27.9, "C33": 121, "C44": 21.5, "C55": 40.6, "C66": 6.5}, "density_g_per_cm3": 4.95, "hydrostatic_bulk_modulus_GPa": 35.3, "bulk_modulus_bounds_GPa": [35.3, 55.2], "shear_modulus_bounds_GPa": [15.6, 30.7], "universal_anisotropy_index": 5.4, "bulk_over_shear_modulus": 1.95, "young_moduli_along_x_y_z_GPa": [25.8, 169, 78.9], "linear_compressibilities_along_x_y_z_per_TPa": [25.4, 4.01, -1.03], "longitudinal_sound_speed_km_per_s": 3.92, "transverse_sound_speed_km_per_s": 2.16, "mean_sound_speed_km_per_s": 2.41, "debye_temperature_K": 272, "minimum_lattice_thermal_conductivity_W_per_m_K": 0.66}, "ground_state": {"method": "r²SCAN", "program": "our DFT code", "energy_above_hull_meV_per_atom": 0, "magnetic_order_without_4f_moments": "none"}, "notes_on_the_results": {"notes": ["The crystal is so anisotropic that its polycrystal's moduli are only a rough guide."]}, "run_times": {"this_property": ["Our DFT code, r²SCAN relaxation in a fixed cell for the elastic constants, 7 runs (24 atoms, 48 k-points): from 9 s (2 steps) to 39 s (6 steps) on 16 vCPUs (AMD EPYC), summing to 3.4 min."]}}